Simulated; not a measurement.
{"formula": "Ba3InS4Cl", "space_group": "I4/mcm", "property": "relaxed structure and ground state", "method": {"name": "r²SCAN+D4", "program": "dft", "in_general": "The crystal is relaxed with density functional theory in a plane-wave PAW code, using r²SCAN+D4, with spin. That is r²SCAN, a meta-GGA functional, with the D4 correction for dispersion forces. DFT starts from a learned potential's guess (PET-MAD or PET-OMat) where that lies near the starting structure, and from the starting structure too where the guess goes far. A few collinear magnetic orders are tried wherever a moment survives, and the relaxation keeps the starting symmetry unless such an order lowers it. All this is at 0 K, for perfectly ordered crystals, without zero-point energy, spin–orbit coupling or a Hubbard U. D4 adds an attraction between pairs of atoms, whose strength goes by their elements, their numbers of neighbours and their estimated charges, and a term for triples. For many elements the pairs' strength can change abruptly with the number of neighbours, which put steps of up to 40 meV per atom in the energies of their measured crystals as we scaled the cells. Such steps turned up with Be, Na, Mg, K, Ca, Cr, Mn, Fe, Co, Ni, Rb, Sr, Tc, Ru, Pd, In, Sn, Cs, Ba, Eu, Re, Os, Tl and Pb, though seldom with some of them. Smaller ones, of up to about 7 meV per atom, also turned up with some of the other elements, most often Mo and W."}, "notes": ["The dispersion term of r²SCAN+D4 can change abruptly with an atom's number of neighbours. As we scaled measured crystals' cells, this put steps of up to 8 meV per atom in the energies of some with In, and of up to 10 meV per atom in the energies of some with Ba. We didn't check this crystal or its elements' references for such a step. One could make its cell and energy wrong."], "structure": {"cell": {"a": 8.366, "c": 14.454}, "sites": [["Ba", "4a", 0, 0, 0.25], ["Ba", "8h", 0.1538, 0.6538, 0], ["In", "4b", 0, 0.5, 0.25], ["S", "16l", 0.159, 0.659, 0.3575], ["Cl", "4c", 0, 0, 0]], "relaxed_in": "r²SCAN+D4", "starting_structure": "a measured one from the Crystallography Open Database", "before_relaxation": {"space_group": "I4/mcm", "cell": {"a": 8.361, "c": 14.381}, "sites": [["Ba", "4a", 0, 0, 0.25], ["Ba", "8h", 0.1543, 0.6543, 0], ["In", "4b", 0, 0.5, 0.25], ["S", "16l", 0.1579, 0.6579, 0.3578], ["Cl", "4c", 0, 0, 0]]}}, "values": {"volume_Å3_per_atom": 28.1, "density_g_per_cm3": 4.53, "formation_energy_eV_per_atom": -2.129, "band_gap_eV": 3.3, "least_direct_gap_eV": 3.4, "magnetic_order": "none"}, "measured": ["Measured at an unlisted temperature: a = 8.361 Å and c = 14.381 Å (Pan et al., Journal of Solid State Chemistry, 2014; COD 1562238). The relaxed volume is 0.6% larger. In the measured cell, the relaxed fractional coordinates put every atom within 0.02 Å of its measured place."], "notes_on_the_results": {"notes": ["Relaxed Ba₃InS₄Cl: space group I4/mcm, 18 atoms in the primitive cell, 28.10 Å³ per atom, 4.53 g/cm³", "Neighbours: Ba1 has 8 S at 3.51 Å and 2 Cl at 3.61 Å. Ba2 has 6 S (2 at 3.02 and 4 at 3.33 Å) and 2 Cl at 3.17 Å. In has 4 S at 2.44 Å [InS₄ tetrahedron, angles 101 to 114°]. S has 1 In at 2.44 Å and 5 Ba (1 at 3.02, 2 at 3.33 and 2 at 3.51 Å). Cl has 6 Ba (4 at 3.17 and 2 at 3.61 Å). The shortest Ba–Ba distance is 3.64 Å.", "Formation energy: −2.129 eV per atom, from bcc Ba (space group Im-3m), fcc In (space group Fm-3m, not its usual form), orthorhombic S₈ (space group Fddd) and Cl₂ molecules.", "Magnetism: no moments survive from a start with parallel spins.", "Band gap (r²SCAN+D4): 3.30 eV, indirect, from Γ to the zone-boundary point k = (0, 0, 1). The least direct gap is 3.40 eV, at the zone-boundary point k = (0, 0, 1). Here k is in the reciprocal axes of the conventional cell."]}, "run_times": {"this_calculation": ["r²SCAN+D4 single point, 2 runs (18 atoms): 13 s (75 k-points) and 17 s (16 k-points, spin-polarised) on 4 vCPUs (AMD EPYC).", "r²SCAN+D4 relaxation (18 atoms, 16 k-points, 5 steps): 16 s on 4 vCPUs (AMD EPYC).", "r²SCAN+D4 single point with band energies (18 atoms, 16 k-points, bands at 38 k-points): 7 s on 16 vCPUs (AMD EPYC).", "r²SCAN+D4 single point with band energies, 2 runs (18 atoms, 16 k-points): 9 s (bands at 6 k-points) and 12 s (bands at 13 k-points) on 4 vCPUs (AMD EPYC).", "Together these used 6.3 vCPU-minutes."]}}